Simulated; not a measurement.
{"formula": "Cs2Bi2MnS5", "space_group": "Pnma", "property": "surface energy and band edges", "of": {"face": "(1 0 0)", "termination": "Cs, with Cs at 0.48 Å and S at 2.28 Å beneath it as cut"}, "method": {"name": "r²SCAN+rVV10 on a slab, with HSE06 for the band edges that are marked so", "program": "dft", "known_error": "Magnets with a gap are untested, and on ten faces of other crystals ionisation energies were on average 0.8 eV too low in r²SCAN and 0.4 eV off in HSE06, and up to 1.7 and 1.1 too low."}, "notes": ["The slab was started in the crystal's magnetic order, and no other was tried at the face.", "The band edges are the crystal's own, and leave out the face's states in the gap.", "The moments are sizes, for each element's outermost atoms, however deep those lie. Each is within a sphere whose radius is about 0.4 of its atom's shortest bond, so a change in that bond at the face changes the value by that alone.", "The cut isn't flat, but goes round some atoms.", "The cut breaks 15.9 Cs–S (3.47 to 3.61 Å) bonds per nm², for the two new faces together.", "The slab's atoms weren't shaken in DFT, so any distortion that orders the orbitals at the face may have been missed. In our tests with a U on six faces whose ions have a choice of orbitals, shaking lowered two surface energies, by 12 and 23%.", "The slab is bare and stoichiometric. A learned potential (PET-OMat) chose its cut and starting positions, from which r²SCAN+rVV10 relaxed it, with its middle held. A reconstruction may have been missed.", "The remaining notes are on the crystal's structure and ground state.", "Without spin–orbit coupling, the gap in r²SCAN+rVV10 of a compound of Pb, Bi or Po can be far wider than the real one, as it is in PbTe and Bi₂Te₃.", "With spin–orbit coupling a gap in r²SCAN+rVV10 is usually too narrow, so it needn't be nearer the real one than the gap without.", "r²SCAN+rVV10 can choose the wrong magnetic order, or give one to a crystal that really has none."], "caution": "Some of these results are doubtful; see the notes after them.", "values": {"surface_energy_J_per_m2": 0.51, "ionisation_energy_eV": 2.47, "electron_affinity_eV": 0.66, "ionisation_energy_hse06_eV": 2.88, "electron_affinity_hse06_eV": 0.51, "gap_at_face_eV": 1.31, "filled_surface_states_above_valence_top_eV": 0.28, "empty_surface_states_below_conduction_bottom_eV": 0.23, "tensile_surface_stress_averaged_over_directions_N_per_m": -0.2, "outer_atoms_move_out_from_slab_middle_A": {"Cs": -0.49}, "moment_within_spheres_of_topmost_atoms_μB": {"Mn": 4.11}, "their_moment_within_spheres_in_the_crystal_μB": {"Mn": 4.12}}, "structure": {"cell": {"a": 15.835, "b": 4.121, "c": 18.28}, "sites": [["Cs", "4c", 0.0069, 0.25, 0.1233], ["Cs", "4c", 0.4626, 0.25, 0.8831], ["Bi", "4c", 0.2529, 0.25, 0.5169], ["Bi", "4c", 0.2923, 0.25, 0.1973], ["Mn", "4c", 0.2083, 0.25, 0.8549], ["S", "4c", 0.1067, 0.25, 0.7557], ["S", "4c", 0.139, 0.25, 0.9722], ["S", "4c", 0.2123, 0.25, 0.3446], ["S", "4c", 0.3186, 0.25, 0.6491], ["S", "4c", 0.3652, 0.25, 0.0616]], "relaxed_in": "r²SCAN+rVV10", "starting_structure": "a calculated one from the Materials Project", "slab": {"atoms": 160, "thickness_A": 31.7, "surface_cell": {"a": 8.24, "b": 18.28, "gamma": 90.0}}}, "ground_state": {"method": "r²SCAN+rVV10", "program": "dft", "energy_above_hull_meV_per_atom": 1, "magnetic_order": "antiferromagnetic"}, "notes_on_the_results": {"notes": ["The lowest of the face's empty states lies only 0.89 eV under the vacuum level, and so may reach well outside the face.", "The values leave out spin–orbit coupling, which takes the crystal's gap from 1.81 to 1.25 eV, and can move both band edges.", "The remaining notes are on the crystal's structure and ground state.", "The ground state's band edges weren't searched for again with spin–orbit coupling, so its gap with that may be too wide."]}, "run_times": {"this_property": ["The learned potential PET-OMat, first guess at the structure, which DFT may not use (80 atoms): 10 s on 4 vCPUs (Intel Xeon).", "The learned potential PET-OMat, screening and relaxations of candidate slabs, 4 runs: from 2.0 min (at most 96 atoms, 1 face) to 8.8 min (at most 200 atoms, 3 faces) on 16 vCPUs, summing to 17 min.", "r²SCAN+rVV10 relaxation in a fixed cell, 6 runs (spin-polarised, cell with vacuum): from 1.8 min (80 atoms, 2 k-points, 7 steps) to 11 min (80 atoms, 15 k-points, 7 steps) on 16 vCPUs (Intel Xeon), summing to 28 min.", "r²SCAN+rVV10 relaxation in a fixed cell (160 atoms, 15 k-points, spin-polarised, cell with vacuum, 9 steps): 17 min on 32 vCPUs (Intel Xeon).", "r²SCAN+rVV10 single point, 11 runs (spin-polarised): from 49 s (80 atoms, 9 k-points) to 7.9 min (80 atoms, 112 k-points) on 16 vCPUs (Intel Xeon), summing to 37 min.", "r²SCAN+rVV10 single point, 5 runs (160 atoms, spin-polarised, cell with vacuum): from 13 min to 64 min (both of those: 28 k-points) on 32 vCPUs (Intel Xeon), summing to 3.0 h.", "r²SCAN+rVV10 single point with band energies, 4 runs (spin-polarised): from 46 s (80 atoms, 3 k-points, bands at 1 k-point) to 13 min (160 atoms, 3 k-points, bands at 11 k-points, cell with vacuum) on 16 vCPUs (Intel Xeon), summing to 26 min.", "HSE06 single point with band energies (80 atoms, 3 k-points, bands at 2 k-points, spin-polarised): 4.0 min on 32 vCPUs (AMD EPYC).", "HSE06 single point, 2 runs (80 atoms, 2 k-points, spin-polarised, cell with vacuum): 5.4 to 9.6 min each on 16 vCPUs (Intel Xeon).", "Together these used 141 vCPU-hours.", "These runs were for 5 cuts of its faces together."]}}